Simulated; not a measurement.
{"formula": "CuIr2S4", "space_group": "Fd-3m", "property": "surface energy and work function", "of": {"face": "(1 1 0)", "terminations": ["S, with Ir at 0.14 Å beneath it as cut", "CuIrS2, with S at 1.60 Å beneath it as cut"]}, "method": {"name": "r²SCAN on a slab", "program": "dft", "known_error": "In our r²SCAN tests, work functions were 0.2 eV too low on average and up to 0.7 (37 faces of 16 crystals), and five elements' mean surface energies within 21% of measurement; compounds' are untested."}, "notes": ["The surface stress is rough: in our test on one face of a metal, it went from 0.8 to 1.9 N/m with the mesh and the thickness.", "The cut breaks 11.6 Ir–S (2.37 Å) and 2.9 Cu–S (2.30 Å) bonds per nm², for the two new faces together.", "The slab's two sides differ, so its energy and stress are their means, and any pair of numbers is in the order of the terminations.", "The slab is bare and stoichiometric. A learned potential (PET-OMat) chose its cut and starting positions, from which r²SCAN relaxed it, with its middle held. A reconstruction may have been missed, and no other thickness was tried.", "The values leave out spin–orbit coupling."], "values": {"mean_surface_energy_J_per_m2": 1.1, "work_function_eV": [5.21, 5.32], "mean_tensile_surface_stress_averaged_over_directions_N_per_m": 0.6, "outer_atoms_move_out_from_slab_middle_A": [{"S": -0.09}, {"Cu": -0.53, "Ir": -0.37, "S": {"least": -0.04, "greatest": 0.16}}]}, "structure": {"origin_choice": 2, "cell": {"a": 9.856}, "sites": [["Cu", "8a", 0.125, 0.125, 0.125], ["Ir", "16d", 0.5, 0.5, 0.5], ["S", "32e", 0.2599, 0.2599, 0.2599]], "relaxed_in": "r²SCAN", "starting_structure": "a measured one from the Crystallography Open Database", "slab": {"atoms": 42, "thickness_A": 10.5, "surface_cell": {"a": 6.97, "b": 9.86, "gamma": 90.0}}}, "ground_state": {"method": "r²SCAN", "program": "dft", "energy_above_hull_meV_per_atom": 0, "magnetic_order": "none"}, "notes_on_the_results": {"notes": ["Relaxing forms new S–S bonds of 2.20 Å."]}, "run_times": {"this_property": ["The learned potential PET-OMat, first guess at the structure, which DFT may not use (14 atoms): 9 s on 4 vCPUs (Intel Xeon).", "The learned potential PET-OMat, screening and relaxations of candidate slabs, 3 runs (at most 112 atoms): from 2.3 min (1 face) to 5.3 min (8 faces) on 16 vCPUs (AMD EPYC), summing to 10 min.", "r²SCAN relaxation in a fixed cell, 5 runs (cell with vacuum): from 19 s (28 atoms, 36 k-points, 5 steps) to 4.2 min (84 atoms, 18 k-points, 8 steps) on 16 vCPUs (AMD EPYC), summing to 8.5 min.", "r²SCAN single point, 7 runs: from 21 s (28 atoms, 64 k-points, cell with vacuum) to 3.5 min (84 atoms, 32 k-points, cell with vacuum) on 16 vCPUs (AMD EPYC), summing to 9.9 min.", "r²SCAN single point, 3 runs (14 atoms): from 75 s (768 k-points) to 2.5 min (912 k-points) on 4 vCPUs (AMD EPYC), summing to 5.1 min.", "Together these used 8.0 vCPU-hours.", "These runs were for 5 cuts of its faces together."]}}